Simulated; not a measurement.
{"formula": "Rh5Ir", "space_group": "C2/m", "property": "Bader charges", "method": {"name": "r²SCAN, with Bader's analysis of the density", "program": "our DFT code", "known_error": "In our tests on over 100 crystals, our DFT code's and VASP's mean charges of an element differed by 0.01 e in the median, and by about 0.3 e at most, in perchlorates, where our DFT code's match a calculation with all the electrons."}, "notes": ["A Bader charge is not an oxidation state: in a salt it's usually smaller, and in an alloy it also counts how the atoms share the space.", "Our own script averages the atoms' charges, and gives any maximum of the density on a bond between two like atoms of a non-metal or metalloid to those atoms.", "Electrons between the atoms, as in an electride, count as an atom's unless the density has a maximum there.", "The values leave out spin–orbit coupling."], "structure": {"cell": {"a": 8.513, "b": 3.806, "c": 5.383, "beta": 108.44}, "sites": [["Rh", "2a", 0, 0, 0], ["Rh", "4i", 0.3332, 0, 0.6658], ["Rh", "4i", 0.3353, 0, 0.1683], ["Ir", "2c", 0, 0, 0.5]], "relaxed_in": "r²SCAN", "starting_structure": "a calculated one from the Alexandria database"}, "values": {"mean_charges_e": {"Rh": 0.03, "Ir": -0.15}, "mean_basin_volumes_Å3": {"Rh": 13.5, "Ir": 15.2}}, "ground_state": {"method": "r²SCAN", "program": "our DFT code", "energy_above_hull_meV_per_atom": 2, "magnetic_order": "none"}, "run_times": {"this_property": ["Our DFT code, r²SCAN single point with Bader charges (6 atoms, 972 k-points): 33 s on 4 vCPUs (AMD EPYC)."]}}